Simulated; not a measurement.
{"step": "CH3OH* → CH2OH* + H*", "covered_by": "CH2CHCH2*, 2 in the cell, or 1.8 a nm²", "face": "Ir(211)", "about": "Part of a network of reactions for the thermal atomic layer deposition of Ir on itself. The slab was cut from the crystal at rev-vdW-DF2's lattice (a = 3.859 Å), and is 8.5 Å thick, with its lowest 50% of atoms held. It has (111) terraces three atoms wide, between (100) steps. In rev-vdW-DF2's tests of this slab with Cl, CO and an adatom, a finer k-mesh than the energies' moved an energy of adsorption by up to 0.008 eV (0.4%), a wider cell (where the site was the same) by 0.009 eV (0.5%), and more held layers by 0.02 eV (1.2%), where the percentages are of those energies' mean size.", "method": "Plane-wave PAW DFT in our DFT code. rev-vdW-DF2 made the structures and vibrations, from starts that learned potentials proposed, and r²SCAN+rVV10, optB88-vdW and RPBE are single points on those structures. optB88-vdW is close kin to rev-vdW-DF2, so their agreement shows little. RPBE has no dispersion, so it binds large fragments too weakly, to the slab and to each other. A star marks what is adsorbed. Energies are electronic, with no zero-point energy unless they say so. PET-MAD ran with D3 dispersion. The slab is Ir72, with its lowest 36 atoms held, in a cell of 1.09 nm² by 25 Å, with a dipole correction. Its k-mesh is 2×2 shifted for structures and 3×3 shifted for energies, which are extrapolated from a Gaussian smearing of 0.2 eV. Each energy had a search for lower electronic states. rev-vdW-DF2's also tested for a magnet, and the other methods have spin only where it found one. In a bond or a structure the slab's atoms are marked (s) and the layer's (l), and z is from the slab's highest atom under the layer alone. Atoms count as bonded within 1.22 times the sum of their covalent radii plus 0.1 Å, and hollows of different stacking aren't told apart. Wavenumbers are with the slab held still, so by the reduced mass the stretch of a bond to one of its atoms is too low, by up to about half where that atom is much the lighter. The layer is held still too, so the stretch of a heavy atom's bond to one of its light atoms can be several times too low. The layer's copies are spectators, and whatever the equation names is added to them. Every structure has that same count, which stay whole on the slab but are arranged anew, and its energy is taken against the layer alone, as its own search arranged it, which needn't be the lowest way. What is added can squeeze the spectators into the rest of a small cell, which can cost more than on a wide face at this coverage. Only a metal atom that is added, bare or in a complex, may bond to spectators, and not if one of its ligands is their like. Any other bond to one counts as another species, and so as another step. Whether such a layer would form, or last at a process's temperature, isn't tested here. Each reactant and product is at its lowest found, in a cell of its own with the whole layer.", "the_layer_alone_in_rev-vdW-DF2": {"copies_by_their_bonds": {"C to 1 Ir (×2); C to 2 Ir": 2}}, "search": "The learned potential PET-MAD began 18 scans and 40 guesses with the bonds half made, tried tops in 112 further arrangements of the spectators, and refined the lowest. DFT tried 3 of its lowest paths, and a lower one may exist. Moves between sites, of the spectators too, are taken to be faster than the step.", "known_errors": ["Against 15 barriers of small molecules on Ru, Rh, Ir and NiAl, derived from measurements (three are those of functionals that match molecular beams, one of them RPBE), the mean absolute error was 0.41 eV (46% of the mean size) in rev-vdW-DF2, 0.50 (55%) in r²SCAN+rVV10, 0.35 (39%) in optB88-vdW and 0.16 (18%) in RPBE. On average rev-vdW-DF2 put the 7 from the gas 0.56 eV (77%) too low, the 5 splittings on the surface 0.29 eV (31%) too low and the 3 recombinations 0.28 eV (22%) too high. In rev-vdW-DF2, 29 differences between them of over 0.2 eV (0.87 on average) were 58% off, and 86% had the right sign. So rev-vdW-DF2 missed our pass mark (0.2 eV and 25%, with differences under 50% off and 85% right in sign). RPBE met it. Trends between faces are barely tested. No measured case had a halogen, a precursor or a large ligand, or was on Mo or a silicide.", "That check is of clean faces. Among spectators only two values were checked, water's binding among O on Ru and CO's barrier to burning among O on Rh (with 0.44 of a layer, against the measured 0.5), and the mean absolute error was 0.18 eV (20% of the mean size) in rev-vdW-DF2, 0.33 (37%) in r²SCAN+rVV10, 0.18 (21%) in optB88-vdW and 0.27 (30%) in RPBE. These are too few for a pass.", "A lower arrangement may exist. A fragment that is no step's reactant has seldom had such a start.", "Of 161 random states and tops on covered faces, a search twice as long from another seed found one lower by over 0.1 eV for 29 (18%), by 1.12 eV at most, and only a higher one for 25. It found one for 1 of the 2 that had none.", "In 14 random cases with no spin in the narrower cells, VASP's r²SCAN+rVV10 gave the saddles' heights over their two ends within 0.008 eV of this program's on average (1.0% of their mean size), and 0.04 eV at worst."], "outcome": "The top is a saddle that was converged on DFT's forces, with a negative curvature along its mode. DFT relaxations from its two sides gave the structures before and after it. Those could stop at 0.05 eV/Å, so either may be a shelf and no true minimum.", "top_above_the_reactants_eV": {"covered": {"rev-vdW-DF2": 0.51, "r²SCAN+rVV10": 0.45, "optB88-vdW": 0.61, "RPBE": 0.6, "range": "0.16 eV, 29% of their mean size (0.16 eV without RPBE)"}, "clean": {"rev-vdW-DF2": 0.46, "r²SCAN+rVV10": 0.39, "optB88-vdW": 0.56, "RPBE": 0.56}}, "top_above_the_free_molecule_eV": {"covered": {"rev-vdW-DF2": -0.23, "r²SCAN+rVV10": -0.44, "optB88-vdW": -0.18, "RPBE": 0.62, "range": "1.06 eV, 288% of their mean size (0.26 eV without RPBE)", "signs": "differ, but only by RPBE's"}, "clean": {"rev-vdW-DF2": -0.46, "r²SCAN+rVV10": -0.72, "optB88-vdW": -0.37, "RPBE": 0.29}}, "top_above_the_products_eV": {"covered": {"rev-vdW-DF2": 1.29, "r²SCAN+rVV10": 1.36, "optB88-vdW": 1.29, "RPBE": 1.19, "range": "0.17 eV, 13% of their mean size (0.07 eV without RPBE)"}, "clean": {"rev-vdW-DF2": 1.25, "r²SCAN+rVV10": 1.32, "optB88-vdW": 1.25, "RPBE": 1.21}}, "reaction_energy_eV": {"covered": {"rev-vdW-DF2": -0.78, "r²SCAN+rVV10": -0.91, "optB88-vdW": -0.69, "RPBE": -0.59, "range": "0.32 eV, 43% of their mean size (0.22 eV without RPBE)", "signs": "agree"}, "clean": {"rev-vdW-DF2": -0.79, "r²SCAN+rVV10": -0.92, "optB88-vdW": -0.69, "RPBE": -0.65}}, "rise_of_the_top_from_the_clean_face_eV": {"rev-vdW-DF2": 0.22, "r²SCAN+rVV10": 0.28, "optB88-vdW": 0.2, "RPBE": 0.33, "range": "0.13 eV, 50% of their mean size (0.08 eV without RPBE)", "signs": "agree"}, "rates": {"about": "By transition-state theory, at kT/h over the highest in free energy of the top and the two sides, with no tunnelling, diffusion or count of equivalent paths. Where two fragments meet, a constant is per site, and is to be multiplied by both coverages. The adsorbate's atoms vibrate harmonically on a rigid slab, with imaginary modes and those under 50 cm⁻¹ raised to that, which understates the entropy of what is loosely bound. They leave out the layer's own vibrations and the entropy of its arrangements.", "°C": [200, 300, 400], "forward": {"rev-vdW-DF2_zero_point_change_to_the_top_eV": -0.13, "rev-vdW-DF2_prefactor_over_the_top_at_300_°C_per_s": "2.3e+12", "log10_rate_constant_per_s": {"rev-vdW-DF2": [8.3, 9.0, 9.6], "r²SCAN+rVV10": [9.0, 9.6, 10.0], "optB88-vdW": [7.2, 8.2, 8.8], "RPBE": [7.3, 8.2, 8.9], "range": [1.8, 1.4, 1.2], "range_without_RPBE": [1.8, 1.4, 1.2]}}, "backward": {"rev-vdW-DF2_zero_point_change_to_the_top_eV": 0.0, "rev-vdW-DF2_prefactor_over_the_top_at_300_°C_per_s": "2.5e+13", "log10_rate_constant_per_s": {"rev-vdW-DF2": [-0.4, 2.1, 3.8], "r²SCAN+rVV10": [-1.1, 1.5, 3.3], "optB88-vdW": [-0.4, 2.0, 3.8], "RPBE": [0.7, 2.9, 4.5], "range": [1.8, 1.4, 1.2], "range_without_RPBE": [0.7, 0.6, 0.5]}}, "from_the_gas": {"about": "Of an ideal gas that is trapped at every collision, and then either leaves or takes this step, on 15 sites a nm². It assumes a free way to where the path begins, which may be a ready hole in the layer, so the real chance may be orders of magnitude lower.", "collisions_per_site_and_s_at_10_Pa": [14000.0, 13000.0, 12000.0], "log10_chance_per_collision_if_the_way_in_is_free": {"rev-vdW-DF2": [-0.8, -1.3, -1.6], "r²SCAN+rVV10": [0.0, -0.1, -0.3], "optB88-vdW": [-1.4, -1.8, -2.0], "RPBE": [-9.9, -8.8, -7.9], "range": [9.9, 8.7, 7.6], "range_without_RPBE": [1.4, 1.7, 1.7]}}}, "in_rev-vdW-DF2": {"apart": {"CH3OH*": "O to 1 Ir", "CH2OH*": "C to 1 Ir; O to 1 Ir", "H*": "H to 2 Ir"}, "along_the_path": {"before": {"eV_against_the_top_on_the_structures_mesh": -0.49, "parting_C1–H4_Å": 1.1, "bonded": "O to 1 Ir"}, "top": {"eV_against_the_top_on_the_structures_mesh": 0.0, "parting_C1–H4_Å": 1.39, "bonded": "C to 1 Ir; H to 1 Ir"}, "after": {"eV_against_the_top_on_the_structures_mesh": -0.73, "parting_C1–H4_Å": 2.4, "bonded": "C to 1 Ir; H to 1 Ir; O to 1 Ir"}}, "at_the_top": {"bonds_to_the_slab_Å": {"C1–Ir(s)": [2.29], "H4–Ir(s)": [1.67]}, "own_bonds_Å": {"C1–H2": 1.1, "C1–H3": 1.1, "C1–H4": 1.39, "C1–O5": 1.42, "O5–H6": 0.99}, "bader_charge_e": 0.04, "bader_charges_e": {"C1": 0.37, "H2": 0.09, "H3": 0.05, "H4": 0.02, "O5": -1.04, "H6": 0.56}, "work_function_eV": {"the_layer_alone": 4.35, "with_it": 4.17}, "wavenumbers_cm-1": "674i 70 96 149 237 437 594 655 859 952 1109 1214 1328 1397 1993 2935 3000 3249", "to_the_nearest_spectators_Å": ["O5–H(l) 2.68", "C1–H(l) 2.73"], "structure_Å": "C1 0.00 0.00 1.97; H2 0.06 1.07 1.73; H3 -0.35 -0.12 3.00; H4 -1.05 -0.84 1.61; O5 1.26 -0.65 1.88; H6 1.81 -0.15 1.22; Ir(s) -1.08 -0.45 -0.01; H(l) 2.39 -3.00 2.53; H(l) -2.42 1.11 2.58"}}, "doubts": ["The barrier to getting through the layer from the gas has no estimate here, and may be what limits this step.", "Some of these results are doubtful; see the notes after them."], "notes_on_the_results": {"doubts": ["In rev-vdW-DF2 1 of 4 starts of CH2OH* on the clean face didn't stay as they were. The lowest of those became CHOH* + H*, 0.53 eV below the given state, which may be short-lived."]}, "run_times": ["a search for a fragment's layers with the learned potential PET-MAD (136 atoms): 4,141 s on 16 vCPUs (AMD EPYC).", "anneals by molecular dynamics, and relaxations with a learned potential, and not DFT (88 atoms): 62 s on one shared H100.", "relaxations with a learned potential, and not DFT (88 atoms): 2 s on one shared H100.", "rev-vdW-DF2 relaxation of a slab in our DFT code, 4 runs (88 atoms): 135 to 250 s each on 16 vCPUs (AMD EPYC).", "rev-vdW-DF2 single point on a slab in our DFT code, with a search for lower electronic states, 4 runs (88 to 94 atoms): 65 to 674 s each on 16 vCPUs (AMD EPYC, Intel Xeon).", "a search for a fragment's poses with the learned potential PET-MAD (78 atoms): 302 s on 16 vCPUs (Intel Xeon).", "a search for a step's saddles with the learned potential PET-MAD, 2 runs (78 to 94 atoms): 1,077 to 1,159 s each on 16 vCPUs (AMD EPYC, Intel Xeon).", "a search for a fragment's poses among spectators with the learned potential PET-MAD (94 atoms): 538 s on 16 vCPUs (Intel Xeon).", "rev-vdW-DF2 search for a saddle and its ends in our DFT code, with the learned potential PET-MAD choosing the steps (94 atoms): 1,133 s on 16 vCPUs (AMD EPYC).", "r²SCAN+rVV10 single point on a slab in our DFT code, with a search for lower electronic states, 2 runs (88 to 94 atoms): 243 to 651 s each on 16 vCPUs (AMD EPYC, Intel Xeon).", "optB88-vdW single point on a slab in our DFT code, with a search for lower electronic states, 2 runs (88 to 94 atoms): 96 to 123 s each on 16 vCPUs (Intel Xeon).", "RPBE single point on a slab in our DFT code, with a search for lower electronic states, 2 runs (88 to 94 atoms): 40 to 42 s each on 16 vCPUs (AMD EPYC).", "rev-vdW-DF2 force constants of an adsorbate by finite differences in our DFT code (94 atoms): 687 s on 16 vCPUs (AMD EPYC)."]}